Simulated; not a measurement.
{"formula": "Tl2PbCuF6", "space_group": "P-1", "property": "relaxed structure and formation energy", "method": {"name": "r²SCAN", "program": "dft", "known_error": "On oxides and halides in our tests, it missed measured formation enthalpies by 0.07 eV per atom and volumes by 1% on average. Its competing phases and elements may have used any of our builds. Put on one zero, their energies agreed within 0.13 meV per atom in nine of ten, but about one magnetic run in fifty ended in another state."}, "notes": ["A learned potential took the relaxation's first steps, and DFT finished it. No distortion of lower symmetry was looked for, except any that an order of spins or orbitals brings, so the crystal may be unstable against one.", "The values with spin–orbit coupling rest on a further run, with no atom moved and the spins started along c. All the others leave it out. In our tests on four compounds of Pb, formation energies lay 0.12 eV per atom below measured enthalpies on average without the coupling, and 0.03 below with it.", "The hull is built from a list of measured and predicted phases of these elements, in the same method. Most of those were relaxed by a learned potential and then loosely by DFT, which in a few left the potential's cell as it was.", "In our tests the cohesive energies of 22 transition metals missed by 0.4 eV per atom on average, and a compound carries its elements' errors in proportion.", "Without spin–orbit coupling, which lowers free atoms of Tl, Pb, Bi and Po, the cohesive energy is too high.", "A label such as F1 counts that element's sites, in the structure's order.", "The formation energy is relative to hcp Tl, fcc Pb, fcc Cu and F₂ molecules.", "Our list of phases has no other structure of this formula, so none was compared.", "Its gap is called direct or indirect in the zone of the magnetic cell, which is twice as large as the crystal's primitive cell and folds its bands.", "r²SCAN can choose the wrong magnetic order, or give one to a crystal that really has none."], "caution": "Some of these results are doubtful; see the notes after them.", "structure": {"cell": {"a": 6.05, "b": 6.017, "c": 6.191, "alpha": 116.08, "beta": 118.27, "gamma": 90.14}, "sites": [["Tl", "2i", 0.2597, 0.7327, 0.5023], ["Pb", "1a", 0, 0, 0], ["Cu", "1e", 0.5, 0.5, 0], ["F", "2i", 0.2212, 0.6591, 0.9782], ["F", "2i", 0.3003, 0.293, 0.5025], ["F", "2i", 0.3261, 0.222, 0.9844]], "relaxed_in": "r²SCAN", "before_relaxation": {"source": "a calculated one from the Alexandria database", "space_group": "P-1", "cell": {"a": 6.078, "b": 6.096, "c": 6.452, "alpha": 116.62, "beta": 117.71, "gamma": 90.14}, "sites": [["Tl", "2i", 0.2578, 0.7344, 0.4973], ["Pb", "1a", 0, 0, 0], ["Cu", "1e", 0.5, 0.5, 0], ["F", "2i", 0.2243, 0.6627, 0.9928], ["F", "2i", 0.2874, 0.2851, 0.4868], ["F", "2i", 0.3188, 0.2146, 0.969]]}}, "values": {"formation_energy_eV_per_atom": -2.058, "energy_above_hull_meV_per_atom": 47, "cohesive_energy_eV_per_atom": 3.67, "band_gap_eV": 1.39, "gap_is_direct": false, "least_direct_gap_eV": 1.42, "density_g_per_cm3": 7.67, "volume_Å3_per_atom": 17.18, "magnetic_order": "antiferromagnetic", "kind_of_order_is_decided_in_this_method": true, "net_moment_μB_per_formula_unit": 0.0, "formation_energy_with_spin_orbit_eV_per_atom": -1.983, "band_gap_with_spin_orbit_eV": 1.36, "dimensions_of_bonding": 3, "is_polar": false, "nearest_neighbours_Å": {"Cu–F": 1.91, "Pb–F": 2.43, "Tl–F": 2.66}, "neighbours": {"Tl": "6 F at 2.66 to 2.98 Å [1 more F at 3.28 Å]", "Pb": "6 F (2 at 2.43 and 4 at 2.44 Å) [PbF₆ octahedron, angles 80 to 100°]", "Cu": "6 F (2 at 1.91, 2 at 1.92 and 2 at 2.36 Å) [CuF₆ octahedron, uneven bonds, angles 87 to 93°]", "F1": "1 Cu at 1.92 Å, 1 Pb at 2.44 Å (Cu–F–Pb 157°) and 2 Tl at 2.91 and 2.97 Å", "F2": "1 Cu at 2.36 Å, 1 Pb at 2.43 Å and 2 Tl at 2.66 and 2.68 Å", "F3": "1 Cu at 1.91 Å, 1 Pb at 2.44 Å (Cu–F–Pb 156°) and 2 Tl at 2.85 and 2.98 Å"}, "shortest_distances_of_other_pairs_Å": {"Tl–Cu": 3.62, "Tl–Pb": 3.81}, "lowest_mixture_of_other_formulas": [{"formula": "Tl2CuF4", "space_group": "Cmce", "share_of_atoms": 0.7, "formation_energy_eV_per_atom": -1.911, "structure_is_from": "our own calculations"}, {"formula": "PbF2", "space_group": "Fm-3m", "share_of_atoms": 0.3, "formation_energy_eV_per_atom": -2.557, "structure_is_from": "the Materials Project"}], "energy_above_that_mixture_meV_per_atom": 47}, "notes_on_the_results": {"notes": ["Through its 6 F, Tl shares edges with 3 Tl, 2 Pb and 2 Cu, and corners with 2 Pb and 2 Cu. Through its 6 F, Pb shares edges with 4 Tl, and corners with 4 Tl and 6 Cu. Through its 6 F, Cu shares edges with 4 Tl, and corners with 4 Tl and 6 Pb.", "Without a U, the gap in r²SCAN of a compound with moments on an open d shell can be several times too narrow."]}, "run_times": {"relaxation_and_ground_state": ["The learned potential PET-MAD, first guess at the structure, which DFT may not use (10 atoms): 10 s on 4 vCPUs (Intel Xeon).", "r²SCAN single point, 7 runs (10 atoms): from 9 s (48 k-points, light settings) to 20 s (60 k-points, spin-polarised) on 4 vCPUs (Intel Xeon), summing to 99 s.", "r²SCAN single point, 7 runs (20 atoms, 24 k-points, spin-polarised, light settings): 5 to 10 s each on 16 vCPUs (Intel Xeon), summing to 51 s.", "r²SCAN relaxation, 3 runs (spin-polarised): from 25 s (10 atoms, 6×6×6 k-mesh, 2 steps) to 35 s (10 atoms, 5×5×5 k-mesh, 8 steps) on 16 vCPUs (Intel Xeon), summing to 94 s.", "r²SCAN single point with band energies, 3 runs (20 atoms, spin-polarised): from 15 s (24 k-points, bands at 13 k-points) to 95 s (108 k-points, bands at 115 k-points) on 16 vCPUs (Intel Xeon), summing to 2.4 min.", "r²SCAN+SOC single point with band energies (20 atoms, 24 k-points, bands at 13 k-points): 51 s on 16 vCPUs (Intel Xeon).", "Together these used 97 vCPU-minutes."]}}